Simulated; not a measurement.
{"formula": "Ga2AsP", "space_group": "I-42d", "property": "point defect", "of": {"defect": "O on As's site"}, "method": {"name": "r²SCAN supercell at one k-point, searched from several starting structures in PBEsol, corrected for its size, and set against HSE06's band edges", "program": "VASP 6.6.1, with our DFT code for the band edges and the permittivity, and pydefect 0.10.1 for the correction"}, "notes": ["Charges from +1 to −3 were calculated, in a supercell of 48 atoms whose images lie 10.4 Å apart. There, at one mean-value k-point, away from Γ, VASP relaxed 20 defect structures with PBEsol, and then, with r²SCAN, the best at each charge that the defect held. A relaxation stops, often at its first step in the second functional, once it is predicted to gain under 4 meV more in the first or 8 meV in the second, and that gain is counted. One that runs out of steps may have up to 50 meV left. The size correction (after Kumagai and Oba) uses a static permittivity of 12.3 to 12.4 by axis.", "O₂ is taken as no richer than at 1000 K and 1 bar, and all else is at 0 K.", "The remaining notes are on the crystal's structure and ground state.", "The gap in r²SCAN is typically 20 to 30% too narrow, by our tests."], "caution": "Some of these results are doubtful; see the notes after them.", "values": {"host_band_gap_eV": 2.05, "stable_charges": [1, -1], "transition_levels": [{"charges": "+1/-1", "above_valence_band_eV": 1.07, "below_conduction_band_eV": 0.98}], "formation_energy_with_fermi_level_at_valence_band_top_eV": {"+1": 1.33, "0": 2.51, "-1": 3.47, "-2": 5.86, "-3": 7.94}, "formation_energy_with_fermi_level_in_mid_gap_eV": 2.35, "growth_for_these_energies": {"favours_the_defect": "most", "chemical_potentials_from_elements_at_0_K_eV": {"O": -3.54, "As": -0.91}, "in_equilibrium_with": ["solid GaAs from the Materials Project", "solid GaO from our own calculations"]}, "capture_of_a_carrier": {"charge_before": 0, "captures": "electron", "zero_phonon_line_eV": 1.09, "relaxation_energy_eV": 0.49, "mean_phonon_energy_meV": 10, "huang_rhys_factor": 47.4, "classical_barrier_to_nonradiative_capture_eV": 0.18, "emission_peak_if_radiative_eV": 0.6, "emission_width_at_300_K_eV": 0.38}}, "structure": {"cell": {"a": 5.558, "c": 11.104}, "sites": [["Ga", "8d", 0.2621, 0.25, 0.125], ["As", "4a", 0, 0, 0], ["P", "4b", 0, 0, 0.5]], "relaxed_in": "r²SCAN", "starting_structure": "a calculated one from the Alexandria database"}, "ground_state": {"method": "r²SCAN", "program": "our DFT code", "energy_above_hull_meV_per_atom": 3, "magnetic_order": "none"}, "notes_on_the_results": {"notes": ["Aligned by the mean electrostatic potential, HSE06's valence-band top lies 0.20 eV below r²SCAN's, and its conduction-band bottom 0.22 eV above r²SCAN's, whose gap is 1.63 eV with the supercell's settings. Unless it is said below, a deep level stays put while those edges move, so its depth changes by that edge's shift.", "The level (+1/−1) takes more than one electron at once (negative U), and there the charge 0 lies 0.11 eV higher.", "At a charge of +1, it has 3 Ga at 2.03 Å, where As had 4 Ga at 2.45 Å (of which 1 Ga is now 3.22 Å away), and lies 0.4 Å off the site. At a charge of −1, it has 3 Ga at 1.94 to 2.12 Å, where As had 4 Ga at 2.45 Å (of which 1 Ga is now 2.91 Å away), and lies 0.8 Å off the site, and one Ga atom has moved 0.8 Å towards the defect's site.", "At a charge of −3 it or the atoms near it can rearrange, but the best such structure that was found misses being stable by 0.37 eV where it comes nearest: it has 3 Ga at 1.89 to 2.12 Å, where As had 4 Ga at 2.45 Å (of which 1 Ga is now 3.04 Å away), and lies 1.2 Å off the site, and 3 Ga atoms have moved 0.7 to 0.9 Å towards the defect's site.", "These energies put the crystal 3 meV per atom above its competing phases of other formulas, which is within the functional's error, so it is taken as level with them, which narrows the chemical potentials' range or fixes them.", "At a charge of 0 the defect can capture an electron from the conduction-band bottom, which frees 1.09 eV. The atoms then move, by 8.5 amu^½ Å in mass-weighted distance, and give 0.49 eV to phonons, so the emission peaks at 0.60 eV. Of that relaxation, 0.02 eV is the correction for the cell's size, mostly for the ions' polarisation beyond it. The motion and its forces are only those within the cell. By the forces that set off that motion, the phonons' mean energy is 10 meV, and so the Huang–Rhys factor is 47. That makes the band 0.17 eV wide at half its height in the cold, and 0.38 eV at 300 K. The two states' parabolas cross 0.18 eV up, which is the classical barrier to capture without light. Any error in HSE06's gap passes into these energies. This capture is at the level (0/−1), 0.96 eV above the valence-band top and 1.09 eV below the conduction-band bottom. That isn't among the levels above, since the state at a charge of 0 misses being stable by 0.11 eV where it comes nearest. In that state, with one unpaired electron and 44% of the atoms' spin on four Ga, it has 4 Ga at 2.15 Å, where As had 4 Ga at 2.45 Å. Stiff modes rule the phonons' mean energy, so the Huang–Rhys factor is a lower bound. In our tests in GaN, this method's emission peaks were 0.15 to 0.9 eV too low.", "The size correction reaches 1.6 eV, so the energy at a charge of −3 is less sure. Only the nearest neighbours are listed, so longer bonds may be left out.", "The remaining notes are on the crystal's structure and ground state.", "An estimate puts this formula's other structure higher. It rests on a stored DFT result in our DFT code's r²SCAN+rVV10, shifted by a fit to the scale of our DFT code's r²SCAN. Only the shift depends on a structure that a learned potential relaxed."], "on_the_method": {"known_error": "Twenty donors' levels were 0.15 eV from measured ones on average, but the seven deeper than 0.1 eV were 0.4 off and the worst 1.4; formation energies were 0.5 eV off for Schottky and Frenkel pairs, nearly all in halides, and a like calculation of neutral oxygen vacancies was 0.8 eV off."}}, "run_times": {"this_property": ["Our DFT code, r²SCAN single point (8 atoms, 75 k-points): 8 s on 4 vCPUs (Intel Xeon).", "Our DFT code, HSE06 single point with band energies (8 atoms, 75 k-points, bands at 3 k-points): 26 s on 16 vCPUs (AMD EPYC).", "Our DFT code, r²SCAN single point with band energies (8 atoms, 147 k-points, bands at 4 k-points): 10 s on 4 vCPUs (Intel Xeon).", "Our DFT code, r²SCAN DFPT Γ-point phonons, permittivity and Born charges with their ground state (8 atoms, 5×5×5 k-mesh, 8×8×8 k-mesh for the density and further k-points of its own for the field's response): 42 s on 16 vCPUs (AMD EPYC).", "pydefect, finite-size charge corrections, 22 runs: 2 to 4 s each on 4 vCPUs, summing to 61 s.", "Its runs, timed or not, include those on the perfect crystal, and any on an element, but not those behind its hull of competing phases."]}}